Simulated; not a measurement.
{"formula": "CsKNa2Te2", "space_group": "P4mm", "property": "band gap", "method": {"name": "HSE06, without phonons or spin–orbit coupling, but for the values that name the coupling", "program": "dft", "known_error": "In our tests on 150 semiconductors to which it gave 1 to 4 eV, HSE06 missed the measured gap by 0.3 eV on average, and was up to about 1 eV too narrow in ionic ones."}, "notes": ["The change that spin–orbit coupling makes to the gap is from HSE06 made self-consistent with it.", "In our tests on 16 gaps under 4 eV, HSE06 with the coupling was 0.2 eV narrower than measured on average, and it can be 1 eV narrower in an ionic crystal."], "values": {"band_gap_eV": 2.74, "gap_type": "indirect", "valence_top_at": "Z", "conduction_bottom_at": "Γ", "least_direct_gap_eV": 2.8, "least_direct_gap_at": "Γ", "band_gap_with_spin_orbit_eV": 2.47, "least_direct_gap_with_spin_orbit_eV": 2.54}, "structure": {"cell": {"a": 5.17, "c": 8.372}, "sites": [["Cs", "1a", 0, 0, 0], ["K", "1b", 0.5, 0.5, 0.3107], ["Na", "2c", 0.5, 0, 0.6529], ["Te", "1a", 0, 0, 0.4427], ["Te", "1b", 0.5, 0.5, 0.8636]], "relaxed_in": "r²SCAN+rVV10", "starting_structure": "a calculated one from the Open Quantum Materials Database"}, "ground_state": {"method": "r²SCAN+rVV10", "program": "dft", "energy_above_hull_meV_per_atom": 22, "band_gap_eV": 2.45, "band_gap_with_spin_orbit_eV": 2.21, "magnetic_order": "none"}, "run_times": {"this_property": ["HSE06 single point with band energies, 2 runs (6 atoms): 9 s (18 k-points, bands at 1 k-point) and 16 s (75 k-points, bands at 4 k-points) on 16 vCPUs (Intel Xeon).", "HSE06+SOC single point with band energies (6 atoms, 18 k-points, bands at 1 k-point): 37 s on 16 vCPUs (Intel Xeon).", "Together these used 17 vCPU-minutes."]}}